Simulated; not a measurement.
{"formula": "TmAl3C3", "space_group": "P6_3/mmc", "property": "elastic stiffness", "method": {"name": "r²SCAN, from the stresses under strains of about 1% with the atoms relaxed, at 0 K", "program": "our DFT code", "known_error": "In our tests of r²SCAN on semiconductors and insulators without moments, the bulk modulus was typically 6% from the measured one (167 crystals), and the shear modulus 4%, mostly too high (57)."}, "notes": ["The constants are the independent ones, in Voigt's notation, with x along a and y in the plane of a and b.", "The first three moduli are a polycrystal's, as Hill's means of Reuss's and Voigt's bounds, and they give the sound speeds and the Debye temperature. The hydrostatic bulk modulus is a single crystal's, in the limit of zero pressure. The minimum conductivity is Cahill's estimate of what vibrations alone would carry in the same solid fully disordered, at high temperature, and isn't the crystal's.", "An elastically stable crystal can still have unstable vibrations.", "With 4f held in the core, any softening from those electrons' order or their response to a strain is left out. In our tests on 19 such crystals of trivalent lanthanides, eight of them elements, the bulk modulus was typically 4% from the measured one.", "The remaining notes are on the crystal's structure and ground state.", "Tm is calculated as trivalent, with its 4f electrons held in the core, so their moment and levels are left out. Its PAW file is pslibrary's, regenerated with an added f projector that was set by agreement with VASP.", "Tm's empty 4f level may really lie below the conduction band, and narrow the gap."], "caution": "The crystal's structure or ground state is in some doubt; see the notes after the results.", "structure": {"cell": {"a": 3.398, "c": 17.126}, "sites": [["Tm", "2a", 0, 0, 0], ["Al", "2c", "1/3", "2/3", 0.25], ["Al", "4f", "1/3", "2/3", 0.6329], ["C", "2d", "1/3", "2/3", 0.75], ["C", "4f", "1/3", "2/3", 0.0913]], "relaxed_in": "r²SCAN", "starting_structure": "a calculated one from the Materials Project"}, "values": {"bulk_modulus_GPa": 172, "shear_modulus_GPa": 152, "young_modulus_GPa": 352, "poisson_ratio": 0.16, "elastically_stable": true, "elastic_constants_GPa": {"C11": 381, "C12": 88.1, "C13": 69.1, "C33": 341, "C44": 161}, "density_g_per_cm3": 5.55, "hydrostatic_bulk_modulus_GPa": 172, "bulk_modulus_bounds_GPa": [172, 173], "shear_modulus_bounds_GPa": [152, 152], "universal_anisotropy_index": 0.02, "bulk_over_shear_modulus": 1.14, "young_moduli_along_x_y_z_GPa": [352, 352, 320], "linear_compressibilities_along_x_y_z_per_TPa": [1.81, 1.81, 2.2], "longitudinal_sound_speed_km_per_s": 8.22, "transverse_sound_speed_km_per_s": 5.23, "mean_sound_speed_km_per_s": 5.75, "debye_temperature_K": 744, "minimum_lattice_thermal_conductivity_W_per_m_K": 2.0}, "ground_state": {"method": "r²SCAN", "program": "our DFT code", "energy_above_hull_meV_per_atom": 0, "magnetic_order_without_4f_moments": "none"}, "notes_on_the_results": {"notes": ["The remaining notes are on the crystal's structure and ground state.", "In r²SCAN, a gap as narrow as this crystal's is often half the real one, or less."]}, "run_times": {"this_property": ["Our DFT code, r²SCAN relaxation in a fixed cell for the elastic constants, 4 runs (14 atoms, 1,600 k-points): from 18 s (3 steps) to 85 s (5 steps) on 16 vCPUs (AMD EPYC), summing to 3.4 min."]}}